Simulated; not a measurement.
{"formula": "MgAl2C2", "space_group": "P-3m1", "property": "point defect", "of": {"defect": "interstitial C"}, "method": {"name": "HSE06 supercell at one k-point, with the atoms held where r²SCAN left them after a search in PBEsol, and corrected for its size", "program": "VASP 6.6.1, with our DFT code for the band gap and the permittivities, and pydefect 0.10.1 for the correction", "known_error": "This sort of defect wasn't checked systematically, but donors' levels deeper than 0.1 eV were 0.3 eV from measured ones on average, and anion vacancies' 0.5 eV."}, "notes": ["Charges from +4 to −2 were calculated, in a supercell of 90 atoms whose images lie 10.1 Å apart. There, at one mean-value k-point, away from Γ, VASP relaxed 28 defect structures with PBEsol, and then, with r²SCAN, the best at each charge that the defect held. A relaxation stops, often at its first step in the second functional, once it is predicted to gain under 4 meV more in the first or 8 meV in the second, and that gain is counted. One that runs out of steps may have up to 50 meV left. The size correction (after Kumagai and Oba) uses a static permittivity of 15 to 30 by axis.", "Each charge's spin was chosen at a k-point that splits degenerate levels, and in PBEsol unless another came close there, so a higher one may be the true one. Only its likeliest places were calculated, so a lower one may have been missed. Only the nearest neighbours are listed, so longer bonds may be left out.", "The remaining notes are on the crystal's structure and ground state.", "The gap in r²SCAN is typically 20 to 30% too narrow, by our tests."], "caution": "Some of these results are doubtful; see the notes after them.", "values": {"host_band_gap_eV": 2.49, "stable_charges": [2, 1, 0, -1, -2], "transition_levels": [{"charges": "+2/+1", "above_valence_band_eV": 0.59, "below_conduction_band_eV": 1.91}, {"charges": "+1/0", "above_valence_band_eV": 0.96, "below_conduction_band_eV": 1.53}, {"charges": "0/-1", "above_valence_band_eV": 1.46, "below_conduction_band_eV": 1.04}, {"charges": "-1/-2", "above_valence_band_eV": 1.79, "below_conduction_band_eV": 0.7}]}, "structure": {"cell": {"a": 3.373, "c": 5.785}, "sites": [["Mg", "1a", 0, 0, 0], ["Al", "2d", "1/3", "2/3", 0.3506], ["C", "2d", "1/3", "2/3", 0.7296]], "relaxed_in": "r²SCAN", "starting_structure": "a measured one from the Crystallography Open Database"}, "ground_state": {"method": "r²SCAN", "program": "our DFT code", "energy_above_hull_meV_per_atom": 0, "magnetic_order": "none"}, "notes_on_the_results": {"notes": ["VASP then ran HSE06 on five of the defect's structures and on the perfect cell, with the atoms held. Those are the states that were stable in r²SCAN or might become so, and the hybrid hasn't tested any other charge. The valence-band top is the perfect cell's highest level, moved by r²SCAN's step from its k-point to the true top, and the gap of 2.5 eV is HSE06's by our DFT code.", "As the Fermi level rises through the gap, the defect's charge goes from +2 to +1, then 0, then −1, then −2. (+2/+1) lies 0.59 eV above the valence-band top and 1.91 eV below the conduction-band bottom. (+1/0) lies 0.96 eV above the valence-band top and 1.53 eV below the conduction-band bottom. (0/−1) lies 1.46 eV above the valence-band top and 1.04 eV below the conduction-band bottom. (−1/−2) lies 1.79 eV above the valence-band top and 0.70 eV below the conduction-band bottom.", "Counting from the valence-band top, the study from r²SCAN's energies, in the same gap, has (+2/+1) at 0.71 eV; (+1/0) at 1.05 eV; (0/−1) at 1.58 eV; (−1/−2) at 1.91 eV.", "At a charge of +2, it has 1 C at 1.30 Å. At a charge of +1, with one unpaired electron and 46% of the atoms' spin on one C, it has 1 C at 1.36 Å. At a charge of 0, with two unpaired electrons and 63% of the atoms' spin on two C, it has 1 C at 1.42 Å. At a charge of −1, with one unpaired electron and 63% of the atoms' spin on two C, it has 1 C at 1.48 Å. At a charge of −2, it has 1 C at 1.55 Å.", "At a charge of +2, HSE06 leaves a force of 2.1 eV/Å, net of any in the perfect cell, on an atom, so that state might gain up to some tenths of an eV by relaxing.", "HSE06 often makes so wide a gap too narrow, by a few tenths of an eV or, in the widest, by over 2 eV, so levels may lie further from one edge or both than is given, and one just inside the true gap may be missed."]}, "run_times": {"this_property": ["Our DFT code, r²SCAN single point (5 atoms, 196 k-points): 5 s on 4 vCPUs (AMD EPYC).", "Our DFT code, HSE06 single point with band energies (5 atoms, 196 k-points, bands at 3 k-points): 16 s on 16 vCPUs (AMD EPYC).", "Our DFT code, r²SCAN single point with band energies (5 atoms, 375 k-points, bands at 4 k-points): 3 s on 4 vCPUs (Intel Xeon 6975P-C).", "Our DFT code, r²SCAN DFPT Γ-point phonons, permittivity and Born charges with their ground state (5 atoms, 196 k-points, further k-points of its own for the field's response): 10 s on 4 vCPUs (AMD EPYC 9R45).", "pydefect, finite-size charge corrections, 31 runs: 2 to 3 s each on 4 vCPUs, summing to 73 s.", "Its runs, timed or not, include those on the perfect crystal, and the semilocal search for the defect's structures."]}}